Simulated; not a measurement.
{"formula": "LaPtZn2Ge", "space_group": "Imm2", "property": "electric field gradients and quadrupole couplings", "method": {"name": "r²SCAN", "program": "dft", "known_error": "These runs use's own PAW data, which differ from the ground state's."}, "notes": ["The gradients are for atoms at rest. Vzz is the tensor's principal value of largest size. A coupling is the size of eQVzz/h, for the isotope's tabulated quadrupole moment Q (Stone, IAEA, INDC(NDS)-0833, 2021). A site's number counts its element's sites in the structure's order.", "Spin–orbit coupling is left out, which can move the gradients at and beside Pt. In our tests it moved some heavy elements' by next to nothing, and Bi's in Bi₂Se₃ by over half.", "We haven't compared a gradient at Pt with measurement, so the known error doesn't cover it."], "caution": "Some of these results are doubtful; see the notes after them.", "structure": {"cell": {"a": 4.285, "b": 4.35, "c": 10.352}, "sites": [["La", "2a", 0, 0, 0], ["Pt", "2b", 0, 0.5, 0.2574], ["Zn", "2a", 0, 0, 0.6235], ["Zn", "2b", 0, 0.5, 0.7484], ["Ge", "2a", 0, 0, 0.3826]], "relaxed_in": "r²SCAN", "starting_structure": "a calculated one from the Alexandria database"}, "values": {"sites": {"La": {"Vzz_1e21_V_per_m2": -0.81, "asymmetry": 0.54, "isotope": "139La", "quadrupole_coupling_size_MHz": 4.05, "highest_NQR_line_MHz": 0.842}, "Pt": {"Vzz_1e21_V_per_m2": 11.0, "asymmetry": 0.36, "Vzz_axis": "along a"}, "Zn1": {"Vzz_1e21_V_per_m2": -2.29, "asymmetry": 0.54, "isotope": "67Zn", "quadrupole_coupling_size_MHz": 6.74, "highest_NQR_line_MHz": 1.92}, "Zn2": {"Vzz_1e21_V_per_m2": -1.15, "asymmetry": 0.9, "isotope": "67Zn", "quadrupole_coupling_size_MHz": 3.39, "highest_NQR_line_MHz": 0.911}, "Ge": {"Vzz_1e21_V_per_m2": 5.93, "asymmetry": 0.28, "isotope": "73Ge", "quadrupole_coupling_size_MHz": 28.1, "highest_NQR_line_MHz": 4.65}}}, "ground_state": {"method": "r²SCAN", "program": "dft", "energy_above_hull_meV_per_atom": 84, "magnetic_order": "none"}, "notes_on_the_results": {"notes": ["By Löwdin's projections in the DFT code, Pt's d orbitals hold 9.16 electrons, and dxy + dx²−y² − (dxz + dyz)/2 − dz² is −0.10, with z along the axis of Vzz. These counts move charge from anions to cations, so they compare only between sites with like neighbours, and to about 0.03 electron. A positive imbalance makes Vzz more positive, but uneven p orbitals, which aren't counted, often outweigh it.", "The gradient at Pt is what is left of large parts that cancel.", "At La, Zn1, Zn2 and Ge, a coarser mesh of k-points may change the gradient by up to a quarter, or by 0.04 × 10²¹ V/m² where it is small.", "Where the asymmetry is near 1, Vzz's sign and axis say little."]}, "run_times": {"this_property": ["r²SCAN single point with electric field gradients (5 atoms, 4,000 k-points): 55 s on 4 vCPUs (Intel Xeon).", "r²SCAN single point with electric field gradients on a coarser k-mesh as a check (5 atoms, 1,944 k-points): 36 s on 4 vCPUs (Intel Xeon).", "r²SCAN single point (5 atoms, 864 k-points): 30 s on 4 vCPUs (Intel Xeon).", "Together these used 8.1 vCPU-minutes."]}}